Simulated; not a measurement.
{"formula": "La4Co3O10", "space_group": "P2_1/c", "property": "magnetic ground state among collinear orders", "method": {"name": "r²SCAN", "program": "dft", "known_error": "On oxides and halides that come out as metals without a U in our tests, it told rightly whether a magnet has a net moment or is an antiferromagnet in 25 of 44, and gave moments to 32 of 38 that have no magnetic order. Its competing phases and elements may have used any of our builds. Put on one zero, their energies agreed within 0.13 meV per atom in nine of ten, but about one magnetic run in fifty ended in another state."}, "notes": ["The moments are spins alone, and a site's is that within a sphere whose radius is about 0.4 of its atom's shortest bond.", "A label such as Co1 counts that element's sites, in the structure's order.", "The polarisation is averaged over about 0.1 eV.", "Without a U, r²SCAN can turn an insulating oxide or halide with moments into a metal.", "r²SCAN can give a metal moments that are too large, or that the real one lacks, and can choose the wrong order.", "r²SCAN puts the magnetic metals Cr, Fe and Co too low in energy beside many of their compounds, so this crystal's energy above the hull may be too high."], "caution": "Some of these results are doubtful; see the notes after them.", "structure": {"cell": {"a": 14.528, "b": 5.457, "c": 5.36, "beta": 101.16}, "sites": [["La", "4e", 0.1346, 0.0002, 0.5482], ["La", "4e", 0.3989, 0.0113, 0.6972], ["Co", "2a", 0, 0, 0], ["Co", "4e", 0.2766, 0.5016, 0.6329], ["O", "4e", 0.0189, 0.2161, 0.7249], ["O", "4e", 0.1325, 0.5614, 0.5711], ["O", "4e", 0.2662, 0.2494, 0.8769], ["O", "4e", 0.2926, 0.7497, 0.3913], ["O", "4e", 0.4354, 0.043, 0.2158]], "relaxed_in": "r²SCAN", "starting_structure": "a calculated one from the Materials Project"}, "values": {"magnetic_order": "ferromagnetic", "kind_of_order_is_decided_in_this_method": true, "net_moment_μB_per_formula_unit": 5.0, "magnetisation_T": 0.28, "site_moments_μB": {"Co1": 0.11, "Co2": 2.1, "O2": 0.04, "O3": 0.05, "O4": 0.06, "O5": 0.05}, "spin_polarisation_at_fermi_level_percent": 100, "whole_band_gap_of_the_insulating_spin_eV": 0.88, "list_of_orders": [{"order": "parallel spins", "energy_meV_per_magnetic_atom": 0}, {"order": "the ground state's order", "energy_meV_per_magnetic_atom": 11.9}, {"order": "spins opposed in half of the Co2–Co2 pairs at 3.81 Å, none of the Co1–Co1 pairs at 3.83 Å, half of the Co2–Co2 pairs at 3.84 Å, none of the Co1–Co2 pairs at 3.94 Å, none of the Co1–Co1 pairs at 5.36 Å and half of the Co2–Co2 pairs at 6.91 Å (1.8 to 2.6 μB on only 5/6 of the Co)", "energy_meV_per_magnetic_atom": 143}, {"order": "spins opposed in all of the Co2–Co2 pairs at 3.81 Å, all of the Co1–Co1 pairs at 3.83 Å, all of the Co2–Co2 pairs at 3.84 Å, all of the Co1–Co2 pairs at 3.94 Å, none of the Co1–Co1 pairs at 5.36 Å and all of the Co2–Co2 pairs at 6.91 Å (1.9 to 2.7 μB on only 5/6 of the Co)", "energy_meV_per_magnetic_atom": 251}]}, "ground_state": {"method": "r²SCAN", "program": "dft", "energy_above_hull_meV_per_atom": 4}, "notes_on_the_results": {"notes": ["By their coarse meshes of k-points, the list's energies can be several meV off.", "The crystal's relaxation began in space group P2_1/c with 68 atoms in the primitive cell, and ended within 0.03 Å of a smaller cell in that group.", "The pairs that O bridges at over 140° are Co–O–Co at 3.81 Å (166°) and 3.84 Å (171°).", "This is the lowest state found from 32 collinear starts. The list's distances and energies, per magnetic atom, are from rougher runs with fewer k-points, on the structure relaxed from parallel spins. With the two compared states relaxed and with the full k-points, the best other state lies 10.3 meV per magnetic atom higher. The list leaves out further states, from +144 up. The atoms that count as magnetic here are 2/3 of the Co.", "It is a half-metal, with its gap in the minority spin."]}}